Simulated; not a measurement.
{"formula": "Y2MgAg2", "space_group": "P4/mbm", "property": "relaxed structure and formation energy", "method": {"name": "r²SCAN", "program": "dft", "known_error": "On alloys and other crystals with few anions or none in our tests, it missed measured formation enthalpies by 0.05 eV per atom and volumes by 1.5% on average. Its competing phases and elements may have used any of our builds. Put on one zero, their energies agreed within 0.13 meV per atom in nine of ten, but about one magnetic run in fifty ended in another state."}, "notes": ["A learned potential took the relaxation's first steps, and DFT finished it. No distortion of lower symmetry was looked for, except any that an order of spins or orbitals brings, so the crystal may be unstable against one.", "The hull is built from a list of measured and predicted phases of these elements, in the same method. Most of those were relaxed by a learned potential and then loosely by DFT, which in a few left the potential's cell as it was.", "In our tests the cohesive energies of 22 transition metals missed by 0.4 eV per atom on average, and a compound carries its elements' errors in proportion.", "The states at the Fermi level are averaged over about 0.1 eV.", "The formation energy is relative to hcp Y (ferromagnetic in r²SCAN, unlike the real metal; the moments lower that metal by about 40 meV per Y atom), hcp Mg and fcc Ag.", "Our list of phases has no other structure of this formula, so none was compared."], "structure": {"cell": {"a": 7.971, "c": 3.83}, "sites": [["Y", "4g", 0.1692, 0.6692, 0], ["Mg", "2b", 0, 0, 0.5], ["Ag", "4h", 0.3716, 0.8716, 0.5]], "relaxed_in": "r²SCAN", "before_relaxation": {"source": "a calculated one from the Alexandria database", "space_group": "P4/mbm", "cell": {"a": 7.936, "c": 3.919}, "sites": [["Y", "4g", 0.1688, 0.6688, 0], ["Mg", "2b", 0, 0, 0.5], ["Ag", "4h", 0.3703, 0.8703, 0.5]]}}, "values": {"formation_energy_eV_per_atom": -0.284, "energy_above_hull_meV_per_atom": 15, "cohesive_energy_eV_per_atom": 3.42, "band_gap_eV": 0.0, "states_at_fermi_level_per_eV_per_atom": 1.08, "unenhanced_sommerfeld_coefficient_mJ_per_K2_per_mol_of_atoms": 2.55, "density_g_per_cm3": 5.7, "volume_Å3_per_atom": 24.33, "magnetic_order": "none", "dimensions_of_bonding": 3, "is_polar": false, "nearest_neighbours_Å": {"Ag–Ag": 2.89, "Y–Ag": 2.98, "Mg–Ag": 3.13}, "neighbours": {"Y": "6 Ag (2 at 2.98 and 4 at 3.07 Å) and 4 Mg at 3.53 Å", "Mg": "4 Ag at 3.13 Å and 8 Y at 3.53 Å", "Ag": "1 Ag at 2.89 Å, 6 Y (2 at 2.98 and 4 at 3.07 Å) and 2 Mg at 3.13 Å"}, "shortest_distances_of_other_pairs_Å": {"Y–Y": 3.82, "Mg–Mg": 3.83}, "lowest_mixture_of_other_formulas": [{"formula": "YMgAg", "space_group": "P-62m", "share_of_atoms": 0.6, "formation_energy_eV_per_atom": -0.284, "structure_is_from": "the Materials Project"}, {"formula": "YAg", "space_group": "Pm-3m", "share_of_atoms": 0.4, "formation_energy_eV_per_atom": -0.323, "structure_is_from": "the Materials Project"}], "energy_above_that_mixture_meV_per_atom": 15}, "notes_on_the_results": {"notes": ["The relaxed crystal is itself among the listed phases, one built by analogy with a form of Y₂MgCu₂.", "No lower state came from starting with parallel or opposed spins."]}, "run_times": {"relaxation_and_ground_state": ["The learned potential PET-MAD, first guess at the structure, which DFT may not use (10 atoms): 13 s on 4 vCPUs (AMD EPYC).", "r²SCAN single point, 9 runs (10 atoms): from 10 s (160 k-points, light settings) to 39 s (160 k-points, spin-polarised, light settings) on 4 vCPUs, summing to 3.2 min.", "r²SCAN single point, 3 runs (20 atoms, 96 k-points, spin-polarised, light settings): 13 to 18 s each on 16 vCPUs (AMD EPYC), summing to 45 s.", "r²SCAN relaxation, 2 runs (10 atoms): 9 s (160 k-points, 6 steps) and 13 s (350 k-points, 4 steps) on 16 vCPUs (AMD EPYC).", "r²SCAN single point with band energies (10 atoms, 180 k-points, bands at 118 k-points): 9 s on 16 vCPUs (AMD EPYC).", "Together these used 34 vCPU-minutes."]}}